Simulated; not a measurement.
{"formula": "Ag2MgGeS4", "space_group": "I-4", "property": "Pockels effect", "method": {"name": "r²SCAN perturbation theory for χ⁽²⁾, the Raman tensors, the Born charges and the vibrations at Γ, in a clamped cell at 0 K and at low optical frequency", "program": "The DFT code, with our own scripts for combining those by Veithen, Gonze and Ghosez's formula", "known_error": "In our tests on ten bulk crystals with gaps over 1.5 eV in r²SCAN, a main entry was typically 16% from the measured one and 0.6 to 1.3 times it, but three or four times off against films of AlN and GaN, and other entries were rougher."}, "notes": ["r is in Voigt's notation, with x, y and z along a, b and c. Symmetry gives the entries that aren't listed, and all change sign in the inverted crystal.", "Each largest value is over all polarisations of the light and directions of the field. The field's sense, which isn't given, is the one that makes r positive, and its parts' signs follow that.", "A field E changes the refractive index n by −n³rE/2.", "The remaining notes are on the crystal's structure and ground state.", "r²SCAN puts Cu's and Ag's filled d levels too high, so such a compound's gap is typically 0.6 to 1.1 eV too narrow, and can close."], "caution": "Some of these results are doubtful; see the notes after them.", "structure": {"cell": {"a": 5.756, "c": 10.804}, "sites": [["Ag", "2a", 0, 0, 0], ["Ag", "2c", 0, 0.5, 0.25], ["Mg", "2b", 0, 0, 0.5], ["Ge", "2d", 0, 0.5, 0.75], ["S", "8g", 0.217, 0.269, 0.6314]], "relaxed_in": "r²SCAN", "starting_structure": "a calculated one, made by putting other elements into a structure from the Materials Project or the Crystallography Open Database and relaxing it with the learned potential PET-OMat"}, "values": {"largest_r_pm_per_V": 2.92, "largest_n3r_pm_per_V": 39.9, "largest_n3r_over_the_permittivity_along_the_field_pm_per_V": 4.89, "of_the_largest_r": {"light_polarised": "at θ = 53° from z and φ = −40° from x", "field": "at θ = 58° from z and φ = −37° from x", "electrons_part_pm_per_V": 1.51, "ions_part_pm_per_V": 1.41, "clamped_permittivity_along_the_field": 8.18, "vibrations_that_give_most": [{"frequency_cm-1": 220, "part_pm_per_V": 0.54, "kinetic_energy": "80% on S and 11% on Ag"}, {"frequency_cm-1": 100, "part_pm_per_V": 0.47, "kinetic_energy": "45% on Ag, 22% on S, 22% on Ge and 11% on Mg"}, {"frequency_cm-1": 218, "part_pm_per_V": 0.34, "kinetic_energy": "75% on S and 18% on Mg"}]}, "r_pm_per_V": {"r41": -2.51, "r63": -2.4, "r51": 0.57, "r13": 0.41}, "electrons_parts_pm_per_V": {"r41": -1.25, "r63": -1.2, "r51": 0.5, "r13": 0.48}, "ions_parts_pm_per_V": {"r41": -1.26, "r63": -1.21, "r51": 0.06, "r13": -0.07}, "refractive_indices_for_light_polarised": {"across c": 2.411, "along c": 2.353}}, "ground_state": {"method": "r²SCAN", "program": "dft", "energy_above_hull_meV_per_atom": 3, "magnetic_order": "none"}, "notes_on_the_results": {"notes": ["The electrons' response keeps r²SCAN's own gap, which is about 1.7 eV on its k-mesh, though a mesh can miss the band edges. The cell is clamped, as above its acoustic resonances, so the part that a piezoelectric strain adds is left out.", "The product n³r is largest for about the same light and field as r.", "The ratio of n³r to the clamped permittivity along the field is largest for about the same light and field as r.", "The k-points, the basis and the real-space grids leave an error of up to about 21% of the largest entry of χ⁽²⁾ or of the Raman tensors. That is the program's own bound, whose part from the k-points was 2 to 25 times the true error in our tests."]}, "run_times": {"this_property": ["r²SCAN DFPT Raman tensors and χ⁽²⁾ with their ground state, 2 runs (8 atoms, 6×6×6 k-mesh for the field's response in a reduced basis): 4.2 min (4×4×4 k-mesh) and 5.6 min (6×6×6 k-mesh) on 16 vCPUs (AMD EPYC).", "r²SCAN DFPT Γ-point phonons, permittivity and Born charges with their ground state (8 atoms, 75 k-points, 144-point k-mesh for the field's response in a reduced basis): 5.6 min on 16 vCPUs (AMD EPYC).", "Together these used 4.1 vCPU-hours."]}}